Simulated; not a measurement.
{"formula": "BiAlS2", "space_group": "P3m1", "property": "orbital make-up of the electronic states", "method": {"name": "r²SCAN+rVV10, with Löwdin's projections of the states", "program": "our DFT code", "known_error": "In our tests on 61 crystals, our DFT code and VASP agreed within 0.05 eV on a centre and 1 point on a share nine times in ten, but another choice of orbitals often changes a share by 10 to 60% of itself, and typically moves a centre by 0.1 eV, or by 0.3 for an early metal's d and 0.7 for a metal's p."}, "notes": ["Our DFT code projects the states on free atoms' orbitals, made orthogonal by Löwdin's method, and our own script averages over energy, so counts and shares are approximate.", "A shell's centre is the mean energy of the middle 80% of its filled states, over all its element's atoms, and its marks are the means around their 10% and 90% points. Its count includes its share of the bonds, so a formally empty shell has one too.", "Energies are from the Fermi level, and states are counted down to −17 eV. A shell may have gaps between its marks, so its centre is a mean and needn't be a level. Weight in a distant band can pull a mark far out, and the centre too.", "Densities of states are of both spins, and are converged to about 5%, except beside narrow peaks and in dips. Those at the Fermi level are averaged over about 0.1 eV, so beside a steep edge they take in its tail.", "The rest of the states lies in shells that aren't named, such as most elements' outer s, or in no orbital, as between the atoms.", "These states are calculated without spin–orbit coupling, which would split Bi 6p."], "caution": "The crystal's structure or ground state is in some doubt; see the notes after the results.", "structure": {"cell": {"a": 3.493, "c": 8.048}, "sites": [["Bi", "1a", 0, 0, 0], ["Al", "1b", "1/3", "2/3", 0.4935], ["S", "1a", 0, 0, 0.3239], ["S", "1c", "2/3", "1/3", 0.6497]], "relaxed_in": "r²SCAN+rVV10", "starting_structure": "a calculated one from the Alexandria database"}, "values": {"filled_shells": {"Bi 6s": {"electrons_per_atom": 1.9, "centre_eV": -11.0, "lower_mark_eV": -13.4, "upper_mark_eV": -6.2}, "Bi 6p": {"electrons_per_atom": 2.7, "centre_eV": -3.26, "lower_mark_eV": null, "upper_mark_eV": -0.7}, "Al 3p": {"electrons_per_atom": 1.7, "centre_eV": null, "lower_mark_eV": null, "upper_mark_eV": -2.9}, "S 3p": {"electrons_per_atom": 4.7, "centre_eV": -3.78, "lower_mark_eV": -6.6, "upper_mark_eV": -1.9}}, "states_at_the_fermi_level_per_eV_per_atom": 0.12, "mean_states_per_eV_per_atom_in_ranges_from_the_fermi_level": {"−1.5 to 0 eV": 0.13, "−0.3 to 0 eV": 0.12, "0 to 0.3 eV": 0.12, "0 to 1.5 eV": 0.15}, "shares_at_the_fermi_level_percent": {"Bi 6p": 83, "S 3p": 7, "Bi 6s": 4, "Al 3p": 1, "the rest": 5}, "states_at_the_fermi_level_per_eV_per_atom_of_its_element": {"Bi 6s": 0.017, "Bi 6p": 0.4, "Al 3p": 0.006, "S 3p": 0.016}}, "ground_state": {"method": "r²SCAN+rVV10", "program": "our DFT code", "energy_above_hull_meV_per_atom": 34, "magnetic_order": "none"}, "notes_on_the_results": {"notes": ["Part of Al 3p lies far down, among the s bands, which pull its lower mark down to −14.6 eV, and can pull its centre too, which comes out at −8.11 eV, so neither is given as a value.", "Part of Bi 6p lies far down, among the s bands, which pull its lower mark down to −8.5 eV, so that isn't given as a value.", "Within 1.5 eV of the Fermi level the density of states, per eV and atom and averaged over about 0.1 eV, is highest (0.39) at the lower end of that range. Within 1.5 eV of the Fermi level it is lowest (0.12) at +0.05 eV.", "The remaining notes are on the crystal's structure and ground state.", "Another structure of this formula, one from Alexandria in space group R-3m, lies 29 meV per atom below the crystal."]}, "run_times": {"this_property": ["Our DFT code, r²SCAN+rVV10 single point with density of states (4 atoms, 720 k-points, 3,872-point k-mesh for the density of states): 12 s on 16 vCPUs (AMD EPYC)."]}}